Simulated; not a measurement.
{"material": "amorphous SiO₂/largely crystalline HfO₂ with an oxide layer of 75% Zr and 25% Ce", "family": "dipole layers between amorphous silica and largely crystalline hafnia", "design": {"dopant": "Ce", "codopant": "Zr", "share": 75}, "added_cations_1e14_per_cm2": {"Ce": 1.81, "Zr": 5.44}, "method": "Learned potentials made this structure. NEP89 quenched the two films, and PET-MAD relaxed them, and then, with every mass set to 25 u, melted the middle of the stack at 5000 K, held it at 3200 K for 4.5 ps, cooled it to 1400 K in 9 ps and then to 100 K, and relaxed it. r²SCAN at 500 eV (PAW, Γ point, dipole correction) then relaxed it for up to 12 steps, towards 0.12 eV/Å. Atoms tagged 0 stayed where the potentials put them, and those tagged 2 moved as one body. The undoped stacks' and crystalline oxides' values were calculated beforehand in the DFT code, with the same PAW files. A threshold shift is the vacuum step of a blank, which is the same stack with a layer of HfO₂, less this stack's.", "check_against_measurements": "This method missed its check: for six elements, differences between mean shifts were 0.32 V off, where 0.25 was allowed and predicting no change gives 0.44. That supports a large change's direction, and not its size. The other quantities are unchecked. No measured shift was compared for Ce. No measured shift was compared for Zr.", "limits": "There is no silicon channel, gate metal or fixed charge, and the layer was put at the interface by hand. The potentials have no explicit long-range electrostatics. PET-MAD's energies favour large dipoles more than r²SCAN's do, so it probably exaggerates differences between layers. The slab's free faces can set its gap. The melt's height is fixed by an assumed volume for each oxide, which the added thickness mostly repeats.", "note": "This is one small glass. Its step scatters from glass to glass by 0.6 to 1.2 V, depending on the layer, so only the mean of many is a prediction. A state's shares are as the DFT code divides it among the atoms, and another division would give other shares.", "zero_of_the_shifts": "The blank only adds HfO₂ to HfO₂, which should shift nothing, yet its vacuum step lies 0.26 ± 0.05 V from that of the stack with no layer, for an unknown cause. So the zero of these shifts is unsure by about that much, and those from the blank were mostly more negative than the measured ones.", "threshold_shift_of_all_cells_V": {"mean": -0.289, "standard_error": 0.06, "cells": 124, "mean_from_the_stack_with_no_layer": -0.02}, "r2SCAN": {"vacuum_step_hafnia_less_silica_eV": -1.199, "slab_gap_eV": 0.868, "highest_filled_state_shares": {"O": 0.94, "Si": 0.0, "Hf": 0.05, "Zr": 0.0, "Ce": 0.0}, "lowest_empty_state_shares": {"O": 0.03, "Si": 0.0, "Hf": 0.0, "Zr": 0.0, "Ce": 0.97}, "threshold_shift_V": -0.662, "largest_force_left_eV_per_angstrom": 0.802, "dopants": {"Ce": {"effective_coordination_number": 5.37, "oxygen_bond_angstrom": 2.283, "share_of_its_oxygens_on_Si": 0.31, "share_of_its_oxygens_on_Hf": 0.69}, "Zr": {"effective_coordination_number": 5.23, "oxygen_bond_angstrom": 2.081, "share_of_its_oxygens_on_Si": 0.36, "share_of_its_oxygens_on_Hf": 0.61}}, "Si_O_Si_bridges": 43, "oxygens_on_one_Si": 10, "O_O_bonds": 0}, "structure_from_the_learned_potentials": {"cell_angstrom": [10.5, 10.5, 29.0], "elements": "O O O O Si O Si O O O O O Si O O Si Si Si O Si Si O O O Si O Si O O Si O O O Si O O O O O Si Si O O Si O O O O O Si Si O O O O O O Si Si O Si O O O Si Si O O Si O O Si O Hf Hf O O O O O O O O O O O O Hf O O Hf Hf O O O Hf Hf O O Hf O Hf Hf O Hf Hf Hf Hf O O Hf O Hf O O O O O O O O O O Hf O O O O Hf Hf Hf Hf O O O O Hf O Hf O O Hf O O Zr O O O O O Ce O O O O O Zr O O Ce Zr O Zr O O Zr O Zr", "tags": "010011110010000101000110111100010010000011101100100010111111000110101101212112222211122112221222111211121121112222121111211121222112122222212111111111111111111111111111", "positions_angstrom": [[7.958, 3.794, 7.512], [6.05, 8.507, 9.954], [5.118, 6.359, 5.212], [9.864, 5.05, 5.962], [2.886, 9.739, 9.424], [0.803, 2.887, 9.647], [3.114, 4.751, 10.674], [4.651, 0.764, 14.207], [9.252, 0.925, 7.664], [0.346, 1.408, 5.531], [7.307, 7.655, 12.121], [6.62, 9.999, 7.526], [1.799, 3.466, 8.475], [5.679, 4.941, 7.301], [5.818, 0.955, 5.353], [1.77, 7.541, 11.018], [1.825, 1.175, 6.208], [5.351, 9.785, 13.964], [1.164, 7.209, 6.419], [4.845, 2.131, 5.904], [5.746, 4.946, 5.668], [6.484, 3.703, 9.548], [6.489, 2.409, 11.751], [1.703, 10.051, 6.214], [1.012, 1.426, 10.41], [4.479, 8.548, 14.613], [8.107, 6.313, 11.664], [7.051, 5.071, 11.753], [5.318, 7.782, 7.542], [0.31, 5.913, 6.993], [3.46, 8.271, 5.867], [2.207, 4.168, 11.886], [8.858, 8.914, 8.693], [5.643, 9.071, 8.475], [2.751, 8.817, 10.744], [2.117, 8.838, 8.293], [7.311, 4.863, 5.204], [4.976, 3.59, 5.152], [1.847, 2.175, 7.496], [2.095, 8.552, 6.694], [9.528, 7.515, 9.286], [9.059, 2.791, 11.51], [7.912, 0.759, 10.051], [9.296, 1.217, 6.034], [9.419, 5.881, 12.501], [3.127, 3.944, 9.251], [4.357, 10.012, 8.793], [9.771, 6.56, 8.019], [8.475, 6.628, 10.124], [6.4, 3.652, 7.985], [5.002, 7.804, 5.942], [8.697, 2.614, 5.458], [0.379, 7.716, 10.16], [8.28, 0.032, 5.485], [10.394, 0.325, 9.957], [8.225, 0.529, 12.687], [4.615, 4.275, 11.211], [9.051, 0.074, 9.057], [7.971, 1.595, 11.494], [2.617, 6.256, 10.421], [6.719, 10.214, 5.889], [3.318, 1.574, 5.63], [5.481, 2.404, 7.414], [1.159, 1.82, 11.972], [8.384, 10.055, 13.992], [8.514, 4.124, 6.016], [2.387, 0.723, 9.851], [6.064, 8.851, 5.264], [6.206, 3.894, 11.093], [5.492, 9.595, 12.338], [1.253, 4.799, 7.726], [5.865, 8.206, 11.56], [6.243, 2.343, 22.024], [8.807, 9.443, 19.623], [7.708, 2.34, 23.417], [9.242, 8.713, 13.748], [2.576, 4.336, 19.234], [0.99, 5.843, 22.028], [0.99, 9.348, 22.024], [0.993, 2.346, 22.034], [8.966, 9.356, 21.826], [3.754, 7.597, 23.783], [0.021, 4.18, 20.254], [9.286, 6.021, 15.506], [4.67, 4.319, 13.847], [6.56, 4.089, 23.846], [3.717, 9.357, 21.828], [0.264, 10.122, 16.442], [2.838, 2.606, 14.803], [3.752, 4.095, 23.794], [5.13, 7.591, 22.318], [7.712, 5.84, 23.416], [5.518, 5.106, 17.498], [1.315, 7.596, 23.836], [8.968, 2.344, 21.835], [5.124, 0.593, 22.316], [7.568, 5.469, 16.362], [4.825, 7.084, 12.101], [6.954, 8.831, 18.939], [10.374, 0.596, 22.319], [4.98, 1.013, 20.118], [5.651, 10.223, 18.666], [1.859, 9.716, 19.778], [6.565, 7.591, 23.842], [3.432, 4.851, 17.017], [0.649, 3.124, 18.574], [7.713, 9.345, 23.413], [7.515, 2.29, 19.95], [0.011, 0.098, 20.195], [9.156, 10.183, 17.725], [2.462, 5.843, 23.413], [6.24, 9.342, 22.028], [2.461, 2.344, 23.421], [9.0, 4.095, 23.79], [0.075, 1.891, 16.884], [1.308, 0.593, 23.845], [2.012, 1.604, 19.276], [7.758, 6.288, 18.209], [10.044, 4.8, 17.853], [3.089, 6.603, 17.974], [8.999, 0.593, 23.791], [9.643, 7.573, 20.036], [5.102, 4.041, 20.177], [6.122, 5.634, 19.3], [6.557, 0.593, 23.842], [9.143, 2.37, 18.842], [3.75, 0.596, 23.79], [1.312, 4.097, 23.848], [10.377, 7.596, 22.314], [3.724, 2.555, 19.586], [9.282, 5.641, 19.526], [10.376, 4.093, 22.322], [4.885, 7.031, 20.071], [8.967, 5.846, 21.83], [9.004, 7.597, 23.784], [3.72, 5.841, 21.83], [2.461, 9.348, 23.412], [3.717, 2.348, 21.836], [5.124, 4.09, 22.321], [0.879, 8.388, 15.511], [6.241, 5.839, 22.031], [2.956, 6.285, 19.955], [1.827, 7.768, 20.294], [6.456, 6.286, 14.992], [0.007, 7.132, 14.007], [1.404, 7.45, 12.574], [2.256, 0.104, 16.145], [0.798, 5.153, 14.138], [6.87, 9.789, 14.547], [3.687, 9.466, 18.798], [3.715, 2.721, 13.03], [7.655, 4.444, 19.975], [4.053, 2.725, 17.549], [8.204, 3.556, 16.191], [1.645, 3.98, 16.827], [9.129, 0.35, 15.237], [0.114, 3.657, 12.535], [1.16, 9.194, 18.031], [10.062, 2.914, 14.184], [3.099, 8.476, 16.646], [3.783, 1.31, 16.073], [6.788, 1.546, 18.108], [8.513, 1.646, 16.955], [4.954, 10.289, 16.763], [7.616, 0.419, 20.342], [10.421, 4.213, 15.678], [3.422, 6.196, 15.523], [4.789, 6.365, 14.015]]}, "structure_after_r2SCAN": {"cell_angstrom": [10.5, 10.5, 29.0], "elements": "O O O O Si O Si O O O O O Si O O Si Si Si O Si Si O O O Si O Si O O Si O O O Si O O O O O Si Si O O Si O O O O O Si Si O O O O O O Si Si O Si O O O Si Si O O Si O O Si O Hf Hf O O O O O O O O O O O O Hf O O Hf Hf O O O Hf Hf O O Hf O Hf Hf O Hf Hf Hf Hf O O Hf O Hf O O O O O O O O O O Hf O O O O Hf Hf Hf Hf O O O O Hf O Hf O O Hf O O Zr O O O O O Ce O O O O O Zr O O Ce Zr O Zr O O Zr O Zr", "tags": "010011110010000101000110111100010010000011101100100010111111000110101101212112222211122112221222111211121121112222121111211121222112122222212111111111111111111111111111", "positions_angstrom": [[7.958, 3.794, 7.512], [6.111, 8.466, 9.896], [5.118, 6.359, 5.212], [9.864, 5.05, 5.962], [2.886, 9.716, 9.426], [0.808, 2.879, 9.651], [3.116, 4.717, 10.671], [4.598, 0.673, 14.083], [9.252, 0.925, 7.664], [0.346, 1.408, 5.531], [7.256, 7.552, 12.093], [6.62, 9.999, 7.526], [1.799, 3.466, 8.475], [5.679, 4.941, 7.301], [5.818, 0.955, 5.353], [1.748, 7.486, 10.997], [1.825, 1.175, 6.208], [5.327, 9.71, 13.82], [1.164, 7.209, 6.419], [4.845, 2.131, 5.904], [5.746, 4.946, 5.668], [6.407, 3.665, 9.55], [6.473, 2.315, 11.739], [1.703, 10.051, 6.214], [1.009, 1.4, 10.387], [4.461, 8.458, 14.406], [8.062, 6.224, 11.607], [7.004, 4.989, 11.726], [5.318, 7.782, 7.542], [0.31, 5.913, 6.993], [3.46, 8.271, 5.867], [2.17, 4.133, 11.848], [8.858, 8.914, 8.693], [5.643, 9.071, 8.475], [2.709, 8.791, 10.745], [2.117, 8.838, 8.293], [7.311, 4.863, 5.204], [4.976, 3.59, 5.152], [1.847, 2.175, 7.496], [2.095, 8.552, 6.694], [9.501, 7.504, 9.28], [9.025, 2.697, 11.376], [7.847, 0.706, 9.97], [9.296, 1.217, 6.034], [9.387, 5.71, 12.385], [3.148, 3.904, 9.256], [4.357, 10.012, 8.793], [9.771, 6.56, 8.019], [8.431, 6.6, 10.084], [6.4, 3.652, 7.985], [5.002, 7.804, 5.942], [8.697, 2.614, 5.458], [0.35, 7.68, 10.162], [8.28, 0.032, 5.485], [10.366, 0.325, 9.957], [8.231, 0.379, 12.543], [4.572, 4.173, 11.326], [9.037, 0.058, 9.034], [7.939, 1.505, 11.42], [2.6, 6.208, 10.37], [6.719, 10.214, 5.889], [3.318, 1.574, 5.63], [5.481, 2.404, 7.414], [1.214, 1.774, 11.952], [8.37, 9.875, 13.824], [8.514, 4.124, 6.016], [2.378, 0.703, 9.826], [6.064, 8.851, 5.264], [6.167, 3.792, 11.1], [5.479, 9.542, 12.199], [1.253, 4.799, 7.726], [5.861, 8.136, 11.466], [5.92, 1.889, 21.78], [8.582, 9.007, 19.373], [7.384, 1.886, 23.173], [9.2, 8.518, 13.582], [2.11, 3.749, 19.351], [0.667, 5.389, 21.783], [0.667, 8.893, 21.78], [0.67, 1.892, 21.79], [8.642, 8.902, 21.582], [3.431, 7.143, 23.539], [-0.436, 3.741, 20.047], [9.147, 5.727, 15.33], [4.267, 4.313, 14.119], [6.237, 3.634, 23.602], [3.394, 8.903, 21.584], [0.171, 9.872, 16.315], [2.704, 2.39, 14.847], [3.429, 3.641, 23.55], [4.807, 7.137, 22.073], [7.389, 5.386, 23.172], [5.386, 4.566, 16.929], [0.992, 7.142, 23.592], [8.645, 1.89, 21.591], [4.801, 0.139, 22.072], [7.361, 5.132, 16.056], [4.77, 7.02, 11.899], [6.788, 8.378, 18.62], [10.051, 0.142, 22.075], [4.637, 0.524, 19.915], [5.556, 9.851, 18.524], [1.665, 9.278, 19.633], [6.242, 7.137, 23.598], [3.383, 4.389, 16.236], [0.451, 2.8, 18.433], [7.389, 8.891, 23.169], [7.352, 1.898, 19.756], [-0.232, -0.357, 19.979], [9.001, 9.865, 17.515], [2.139, 5.389, 23.169], [5.916, 8.888, 21.783], [2.138, 1.89, 23.177], [8.677, 3.641, 23.546], [-0.071, 1.658, 16.684], [0.985, 0.139, 23.601], [1.752, 1.094, 18.998], [7.444, 5.86, 17.934], [9.818, 4.438, 17.677], [3.169, 5.888, 17.748], [8.676, 0.138, 23.547], [9.395, 7.142, 19.801], [4.708, 3.676, 19.897], [5.709, 5.149, 18.84], [6.234, 0.139, 23.598], [8.955, 1.949, 18.644], [3.427, 0.142, 23.546], [0.988, 3.643, 23.604], [10.054, 7.142, 22.07], [3.41, 2.11, 19.395], [8.907, 5.232, 19.31], [10.053, 3.638, 22.078], [4.65, 6.544, 19.831], [8.644, 5.392, 21.586], [8.681, 7.143, 23.539], [3.396, 5.387, 21.586], [2.138, 8.894, 23.167], [3.394, 1.894, 21.591], [4.801, 3.635, 22.077], [0.75, 8.106, 15.42], [5.918, 5.385, 21.787], [2.704, 5.71, 19.664], [1.648, 7.276, 19.963], [6.349, 6.122, 14.692], [-0.046, 6.918, 13.958], [1.401, 7.283, 12.544], [2.158, -0.239, 15.987], [0.765, 4.938, 14.084], [6.842, 9.713, 14.411], [3.521, 8.96, 18.578], [3.476, 2.622, 13.02], [7.244, 4.009, 19.638], [3.83, 2.361, 17.398], [8.044, 3.226, 15.959], [1.531, 3.796, 16.699], [9.129, 0.142, 15.058], [0.019, 3.628, 12.434], [1.018, 8.821, 17.851], [9.942, 2.756, 13.989], [2.933, 8.073, 16.617], [3.694, 0.93, 16.002], [6.598, 1.21, 17.883], [8.347, 1.33, 16.758], [4.829, 9.928, 16.64], [7.275, -0.044, 20.008], [10.295, 3.936, 15.589], [3.224, 6.28, 15.326], [4.646, 6.424, 13.841]]}, "run_times": ["melt and quench of 2 cells with the learned potential PET-MAD, 64 runs (168 atoms): 2,177 to 7,781 s each on 4 vCPUs (AMD EPYC, Intel Xeon).", "r²SCAN relaxation, 128 runs (168 atoms): 385 to 3,536 s each on 16 vCPUs (AMD EPYC, Intel Xeon).", "HSE06 single point, 4 runs (168 atoms): 550 to 2,776 s each on 16 vCPUs (AMD EPYC, Intel Xeon)."]}